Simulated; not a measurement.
{"stack_from_the_bottom_up": "Cu(111) | about 20 Å of melt-quenched TaN | Cu(111)", "subject": "The electrical resistance and the adhesion of a thin melt-quenched film between two conductors, as at the floor of a via in a chip's wiring.", "series": ["Conductors on both sides of about 20 Å of melt-quenched TaN (what changes is the conductor)", "Films of melt-quenched TaN between two crystals of Cu(111) (what changes is the film's thickness)"], "method": {"structure": "Plane-wave PAW r²SCAN in our DFT code, at 0 K, with a smooth cutoff centred on 510 eV and no spin–orbit coupling. The slab has 270 atoms and 78 Å², with vacuum beyond it and a dipole correction. Its crystals share one plane lattice, at which each bulk was relaxed along the normal. Each lead's outer planes keep that bulk's spacing, and the upper ones move as one block. The rest was relaxed with 10 k-points in the plane and 0.2 eV of Gaussian smearing, without spin.", "search": "The film's atoms were placed at random and heated to 5250 K between frozen leads, at a chosen density, on the learned potential PET-MAD-XS. It was cooled at once or within up to 7 ps (with every mass set to 40 u), and then briefly warmed to 700 K with the leads and its thickness free. Of 45 such quenches, PET-MAD picked the lowest that kept both leads whole and were nowhere much ordered, or else the least ordered. r²SCAN relaxed 3, which can order one further, and its lowest is given. So they're small samples of a very fast quench, chosen against order, and neither the film's lowest form nor a deposited film.", "resistance": "Landauer transmission at zero bias between two semi-infinite perfect crystals, from plane-wave PAW DFT in our DFT code, in r²SCAN, PBEsol and LAK (the meta-GGA of Lebeda, Aschebrock and Kümmel), all on one structure. The junction's potential comes from a slab of 410 atoms, with about 15 Å or more of each crystal, k-points that span 38 Å or more, a Gaussian smearing of 0.1 eV and no search for lower electronic states. Each crystal's potential comes from a bulk run of its own. The plane waves fade out smoothly around 510 eV in r²SCAN, 480 eV in PBEsol and 570 eV in LAK. The conductance per area, G, is averaged over the electrons' energies at 300 K, with the atoms at rest, and is summed over 74 inequivalent k-points in r²SCAN, on a fixed mesh of 12×12. With G₁ and G₂ the perfect crystals' ballistic conductances, the specific resistance is 1/G − (1/G₁ + 1/G₂)/2, a formula that takes the arriving electrons' directions to be randomised. 1 fΩ m² is 10⁻¹⁵ Ω m².", "adhesion": "The stack is parted at the weakest rigid cut that was found, which may run through the film, along one of its faces or just inside a lead. The rigid work of separation leaves each half's atoms as they were. The potentials ranked 92 partings, and r²SCAN their best 3. The relaxed work is the same cut's, and is lowered by any energy that the quenched film frees by rearranging, so that cut or another may relax to much less. The whole film is also parted rigidly from each lead, which strips off any of its light atoms that have bonded to that lead, and can leave one with no neighbour. Each half keeps the stack's plane lattice, and for the relaxed work was shaken and relaxed by r²SCAN, with no search for reconstructions. The energies are single points with 22 k-points and 0.15 eV of smearing, extrapolated to none, each with a search for lower electronic states, which tries other magnetic orders in r²SCAN only. PBEsol and RPBE use r²SCAN's structures, scaled evenly to their own mean volume of the two leads."}, "checks_and_errors": {"resistance": "This method missed its lab check. On sharp joins of 27 pairs of elemental metals, the main method differed from the resistances measured in cold, mostly sputtered multilayers by a factor of 1.8 on average, with 16 too high, and several off by over threefold. A magnet counted by a quarter of the sum of its two spins' resistances. Without the 4 pairs that mix most in those samples the mean factor was 1.6. Where two pairs' measurements differ by over 75%, it ordered them rightly 83% of the time. Through a layer of h-BN it was many orders of magnitude under the one measurement, whose transferred sheet may not have been in clean contact. We found no usable measurement for a conducting liner, a residue or a compound's join. As a second code, SIESTA with TBtrans repeated 88 of our smaller junctions in PBEsol, on the same structures and by the same formula. Of those, 53 had a liner or residue, and 81 were drawn at random. It gave no result on 2 more. It hadn't finished 2 more. Our DFT code's whole resistance differed from SIESTA's by a median 1.9%, and by at most 17%.", "adhesion": "Works of adhesion missed our lab check, on 12 similar pairs, nearly all with Cu. Clean cells at 0 K differed from the measurements, most of which were made hot, by 99% of their size on average (10 too high).", "our_tests_of_these_stacks": "In 12 stacks without a quenched film, longer leads with refined k-points moved the resistance by under 4%, but by 9% through graphene, and in eight denser k-points moved the work by under 1%. The other samples show how much the arrangement matters. No wider repeat or slower quench was tried.", "limits": "Each sample is one small periodic patch, whose atoms are at rest. Semilocal functionals can make an oxide or a nitride conduct too well."}, "layers_in_r²SCAN": {"lower Cu": {"crystal": "fcc", "surface_cells": 14, "principal_strains_in_the_plane_percent": [0.0, 0.0], "strain_along_the_normal_percent": 0.0}, "TaN": {"atoms": {"Ta": 65, "N": 65}, "atoms_per_nm2": 167.7, "range_of_their_heights_A": 19.21}, "upper Cu": {"crystal": "fcc", "surface_cells": 14, "principal_strains_in_the_plane_percent": [0.0, 0.0], "strain_along_the_normal_percent": 0.0, "least_angle_between_its_closest_rows_and_those_of_the_crystal_below_deg": 0, "orientation": "the lower lead's"}}, "resistance": {"by_method": {"r²SCAN": {"specific_resistance_fOhm_m2": 6.98, "conductance_per_fOhm_m2": 0.1269, "perfect_crystal's_ballistic_conductance_per_fOhm_m2": 1.12, "percent_of_channels_reflected": 88.6, "change_in_the_resistance_on_every_other_k_point_percent": 0.8}, "PBEsol": {"specific_resistance_fOhm_m2": 6.53, "conductance_per_fOhm_m2": 0.1346, "perfect_crystal's_ballistic_conductance_per_fOhm_m2": 1.11, "percent_of_channels_reflected": 87.9, "change_in_the_resistance_on_every_other_k_point_percent": 0.9}, "LAK": {"specific_resistance_fOhm_m2": 7.48, "conductance_per_fOhm_m2": 0.1194, "perfect_crystal's_ballistic_conductance_per_fOhm_m2": 1.12, "percent_of_channels_reflected": 89.3, "change_in_the_resistance_on_every_other_k_point_percent": 1.1}}, "range_across_methods_as_percent_of_their_mean": 13.6, "what_it_adds_to_a_via_of_10_by_10_nm_in_r²SCAN_ohm": 69.8}, "adhesion": {"the weakest cut": {"rigid_work_of_separation_J_m2": {"r²SCAN": 2.66, "PBEsol": 2.84, "RPBE": 2.05}, "relaxed_work_of_separation_J_m2": {"r²SCAN": 1.78, "PBEsol": 1.96, "RPBE": 1.18}, "where": "The cut parts the whole film cleanly from the lower lead.", "work_functions_of_the_relaxed_faces_in_r²SCAN_eV": {"lower half": 4.85, "upper half": 3.55}}, "lower Cu | TaN": {"rigid_work_of_parting_the_whole_film_from_that_lead_J_m2": {"r²SCAN": 2.66, "PBEsol": 2.84, "RPBE": 2.05}}, "TaN | upper Cu": {"rigid_work_of_parting_the_whole_film_from_that_lead_J_m2": {"r²SCAN": 3.27, "PBEsol": 3.45, "RPBE": 2.59}}}, "other_samples": [{"upper_lead's_orientation": "turned by 180° about the normal from the given form's", "r²SCAN_energy_over_the_given_form_J_m2": 0.555, "r²SCAN_specific_resistance_fOhm_m2": 7.39, "r²SCAN_rigid_work_of_separation_J_m2": 2.81, "r²SCAN_relaxed_work_of_separation_J_m2": 1.91, "notes": ["The film is disordered, apart from any layering.", "The cut parts the whole film cleanly from the upper lead.", "As the halves relaxed, 1 of the film's 130 atoms moved by over 0.5 Å, and the furthest went 1.1 Å."]}, {"upper_lead's_orientation": "turned by 180° about the normal from the given form's", "r²SCAN_energy_over_the_given_form_J_m2": 0.726, "r²SCAN_specific_resistance_fOhm_m2": 7.16, "r²SCAN_rigid_work_of_separation_J_m2": 2.53, "r²SCAN_relaxed_work_of_separation_J_m2": 1.9, "notes": ["The film is disordered, apart from any layering.", "The cut parts the whole film cleanly from the lower lead.", "As the halves relaxed, 1 of the film's 130 atoms moved by over 0.5 Å, and the furthest went 0.8 Å."]}], "bonds_and_charges_in_r²SCAN": {"TaN": {"its_atoms": {"N": {"atoms": 65, "mean_bader_charge_e": -1.69}, "Ta": {"atoms": 65, "mean_bader_charge_e": 1.74}}, "their_neighbours": {"N-N": {"shortest_A": 2.51}, "N-Cu": {"shortest_A": 2.0, "within_2.44_A": {"for_each_atom": 0.1, "mean_A": 2.25}}, "N-Ta": {"shortest_A": 1.94, "within_2.59_A": {"for_each_atom": 4.6, "mean_A": 2.16}}, "Ta-N": {"shortest_A": 1.94, "within_2.59_A": {"for_each_atom": 4.6, "mean_A": 2.16}}, "Ta-Cu": {"shortest_A": 2.48, "within_3.32_A": {"for_each_atom": 0.9, "mean_A": 2.88}}, "Ta-Ta": {"shortest_A": 2.71, "within_3.48_A": {"for_each_atom": 7.6, "mean_A": 3.1}}}, "the_leads'_atoms_that_it_touches_beyond_that_range": {"Cu": {"atoms": 28, "mean_bader_charge_e": -0.13}}}, "the leads' deeper relaxed planes": {"lower Cu": {"Cu": {"atoms": 28, "mean_bader_charge_e": 0.0}}, "upper Cu": {"Cu": {"atoms": 28, "mean_bader_charge_e": 0.0}}}, "net_bader_charge_e_per_nm2": {"lower Cu": -2.2, "TaN": 4.8, "upper Cu": -2.5}}, "notes": ["The film is disordered, apart from any layering: in its most ordered slice of 16 heavy atoms, the strongest Bragg peak off the normal has 0.81 of a lattice's amplitude, against 0.73 for random places.", "Of its 65 N atoms, the lower lead bonds to 2 and the upper to 2.", "As the halves relaxed, 1 of the film's 130 atoms moved by over 0.5 Å, and the furthest went 1.4 Å."], "structure": {"about": "The relaxed slab. Its first 28 atoms and its next 28 are perfect crystal, which the lower and the upper lead continue.", "cell_A": [[8.7588, 0.0, 0.0], [2.1897, 8.8496, 0.0], [0.0, 0.0, 53.0]], "atoms_A": [["Cu", 5.839, 5.057, 8.564], ["Cu", 5.839, 7.585, 8.564], ["Cu", 3.65, 1.264, 8.564], ["Cu", 3.65, 3.793, 8.564], ["Cu", 3.65, 6.321, 8.564], ["Cu", 1.46, 0.0, 8.564], ["Cu", 1.46, 2.528, 8.564], ["Cu", 1.46, 5.057, 8.564], ["Cu", 10.219, 7.585, 8.564], ["Cu", 8.029, 1.264, 8.564], ["Cu", 8.029, 3.793, 8.564], ["Cu", 8.029, 6.321, 8.564], ["Cu", 5.839, 0.0, 8.564], ["Cu", 5.839, 2.528, 8.564], ["Cu", 5.109, 6.321, 6.5], ["Cu", 2.92, 0.0, 6.5], ["Cu", 2.92, 2.528, 6.5], ["Cu", 2.92, 5.057, 6.5], ["Cu", 2.92, 7.585, 6.5], ["Cu", 0.73, 1.264, 6.5], ["Cu", 9.489, 3.793, 6.5], ["Cu", 9.489, 6.321, 6.5], ["Cu", 7.299, 0.0, 6.5], ["Cu", 7.299, 2.528, 6.5], ["Cu", 7.299, 5.057, 6.5], ["Cu", 7.299, 7.585, 6.5], ["Cu", 5.109, 1.264, 6.5], ["Cu", 5.109, 3.793, 6.5], ["Cu", 9.876, 5.849, 43.758], ["Cu", 9.876, 8.377, 43.758], ["Cu", 7.686, 2.056, 43.758], ["Cu", 7.686, 4.584, 43.758], ["Cu", 7.686, 7.113, 43.758], ["Cu", 5.497, 0.792, 43.758], ["Cu", 5.497, 3.32, 43.758], ["Cu", 5.497, 5.849, 43.758], ["Cu", 5.497, 8.377, 43.758], ["Cu", 3.307, 2.056, 43.758], ["Cu", 3.307, 4.584, 43.758], ["Cu", 3.307, 7.113, 43.758], ["Cu", 1.117, 0.792, 43.758], ["Cu", 1.117, 3.32, 43.758], ["Cu", 1.847, 4.584, 45.823], ["Cu", 1.847, 7.113, 45.823], ["Cu", 8.416, 0.792, 45.823], ["Cu", 8.416, 3.32, 45.823], ["Cu", 8.416, 5.849, 45.823], ["Cu", 8.416, 8.377, 45.823], ["Cu", 6.227, 2.056, 45.823], ["Cu", 6.227, 4.584, 45.823], ["Cu", 6.227, 7.113, 45.823], ["Cu", 4.037, 0.792, 45.823], ["Cu", 4.037, 3.32, 45.823], ["Cu", 4.037, 5.849, 45.823], ["Cu", 4.037, 8.377, 45.823], ["Cu", 1.847, 2.056, 45.823], ["Cu", 8.023, 1.227, 15.034], ["Cu", 8.025, 3.817, 14.88], ["Cu", 7.977, 6.346, 14.4], ["Cu", 7.996, 8.804, 14.78], ["Cu", 5.773, 2.494, 14.864], ["Cu", 5.848, 5.073, 14.619], ["Cu", 5.79, 7.573, 14.572], ["Cu", 3.626, 1.233, 14.553], ["Cu", 3.679, 3.842, 14.999], ["Cu", 3.669, 6.36, 15.167], ["Cu", 1.482, 0.005, 14.872], ["Cu", 1.533, 2.577, 14.807], ["Cu", 1.446, 5.124, 14.753], ["Cu", 10.189, 7.561, 14.826], ["Cu", 7.299, 2.508, 12.828], ["Cu", 7.284, 5.0, 12.587], ["Cu", 7.263, 7.637, 12.559], ["Cu", 5.136, 1.264, 12.662], ["Cu", 5.085, 3.749, 12.695], ["Cu", 5.083, 6.299, 12.626], ["Cu", 2.881, 0.019, 12.599], ["Cu", 2.904, 2.576, 12.677], ["Cu", 2.951, 5.067, 12.812], ["Cu", 2.938, 7.586, 12.789], ["Cu", 0.715, 1.277, 12.807], ["Cu", 9.481, 3.811, 12.73], ["Cu", 9.536, 6.327, 12.595], ["Cu", 7.309, -0.004, 12.755], ["Cu", 6.559, 3.759, 10.618], ["Cu", 6.564, 6.313, 10.589], ["Cu", 4.37, 0.026, 10.576], ["Cu", 4.37, 2.524, 10.616], ["Cu", 4.37, 5.037, 10.628], ["Cu", 4.372, 7.588, 10.611], ["Cu", 2.16, 1.295, 10.623], ["Cu", 2.179, 3.818, 10.644], ["Cu", 2.228, 6.328, 10.634], ["Cu", 0.01, 0.009, 10.675], ["Cu", 8.749, 2.534, 10.677], ["Cu", 8.763, 5.058, 10.595], ["Cu", 8.774, 7.6, 10.6], ["Cu", 6.589, 1.262, 10.646], ["Cu", 5.482, 0.81, 37.89], ["Cu", 5.557, 3.368, 37.508], ["Cu", 5.481, 5.891, 37.609], ["Cu", 5.59, 8.448, 37.663], ["Cu", 3.449, 2.09, 37.088], ["Cu", 3.371, 4.595, 37.354], ["Cu", 3.328, 7.157, 37.709], ["Cu", 1.234, 0.865, 37.439], ["Cu", 1.126, 3.288, 37.509], ["Cu", 9.818, 5.803, 37.377], ["Cu", 9.698, 8.322, 37.285], ["Cu", 7.721, 2.034, 37.379], ["Cu", 7.624, 4.584, 37.76], ["Cu", 7.647, 7.077, 37.57], ["Cu", 8.448, 8.346, 39.7], ["Cu", 6.281, 2.115, 39.686], ["Cu", 6.191, 4.597, 39.718], ["Cu", 6.231, 7.119, 39.662], ["Cu", 4.012, 0.819, 39.746], ["Cu", 4.037, 3.304, 39.533], ["Cu", 4.018, 5.831, 39.647], ["Cu", 4.039, 8.402, 39.676], ["Cu", 1.866, 2.042, 39.553], ["Cu", 1.863, 4.581, 39.526], ["Cu", 1.815, 7.1, 39.585], ["Cu", 8.421, 0.761, 39.482], ["Cu", 8.451, 3.288, 39.642], ["Cu", 8.438, 5.842, 39.654], ["Cu", 9.155, 7.097, 41.717], ["Cu", 6.975, 0.793, 41.693], ["Cu", 6.978, 3.329, 41.726], ["Cu", 6.965, 5.853, 41.716], ["Cu", 6.96, 8.378, 41.726], ["Cu", 4.777, 2.075, 41.713], ["Cu", 4.746, 4.579, 41.707], ["Cu", 4.761, 7.106, 41.708], ["Cu", 2.563, 0.795, 41.728], ["Cu", 2.574, 3.311, 41.641], ["Cu", 2.564, 5.837, 41.682], ["Cu", 2.559, 8.366, 41.677], ["Cu", 9.154, 2.029, 41.665], ["Cu", 9.167, 4.572, 41.686], ["N", 7.028, 7.368, 25.4], ["N", 3.463, 6.584, 21.839], ["N", 8.46, 1.736, 31.379], ["N", 1.46, 0.134, 24.163], ["Ta", 4.821, 7.972, 30.547], ["N", 6.27, 6.6, 22.744], ["N", 5.606, 1.542, 23.476], ["N", 8.701, 4.739, 29.528], ["Ta", 5.008, 4.97, 22.024], ["Ta", 6.372, 1.121, 17.37], ["Ta", 9.161, 5.765, 31.302], ["Ta", 1.447, 2.025, 22.983], ["N", 7.52, 7.07, 28.623], ["N", 5.419, 3.127, 21.124], ["Ta", 8.989, 6.485, 25.27], ["Ta", 8.129, 3.401, 27.983], ["N", 9.921, 8.412, 27.79], ["Ta", 10.383, 7.829, 22.98], ["N", 4.807, 1.435, 26.185], ["N", 6.903, 1.001, 33.584], ["N", 4.165, 7.645, 26.506], ["N", 4.905, 5.874, 31.384], ["Ta", 5.875, 1.446, 35.528], ["N", 6.449, 2.15, 28.591], ["N", 2.769, 3.398, 21.72], ["Ta", 6.414, 6.431, 32.766], ["Ta", 2.074, 0.774, 19.51], ["Ta", 2.342, 8.06, 17.306], ["N", 5.349, 2.689, 31.936], ["Ta", 7.369, 3.007, 32.789], ["N", 1.753, 0.734, 17.272], ["N", 5.256, 4.678, 19.024], ["Ta", 3.018, 7.473, 28.2], ["Ta", 6.637, 1.545, 25.297], ["N", 8.386, 7.208, 32.62], ["Ta", 8.546, 3.714, 24.788], ["Ta", 6.697, 6.108, 19.279], ["Ta", 9.185, 2.409, 17.322], ["Ta", 5.966, 6.622, 27.19], ["Ta", 2.392, 1.441, 28.67], ["Ta", 3.8, 3.362, 19.698], ["N", 4.753, 6.898, 34.142], ["Ta", 5.276, 7.911, 17.216], ["Ta", 4.983, 0.927, 32.923], ["Ta", 9.339, 6.294, 28.055], ["Ta", 8.604, 0.649, 34.995], ["Ta", 6.931, 3.274, 19.709], ["N", 4.9, 6.611, 28.984], ["N", 2.614, 8.035, 19.467], ["Ta", 7.56, 8.19, 23.473], ["Ta", 4.883, 2.272, 29.981], ["Ta", 2.15, 3.671, 26.826], ["Ta", 9.581, 6.641, 19.509], ["Ta", 1.419, 1.477, 32.774], ["N", 10.59, 7.578, 33.965], ["Ta", 3.307, 0.076, 25.516], ["N", 8.376, 1.027, 22.265], ["N", 8.352, 2.143, 26.262], ["Ta", 8.695, 7.092, 34.727], ["N", 4.156, 4.94, 23.956], ["N", 9.112, 2.559, 34.172], ["N", 2.117, 6.47, 24.427], ["N", 7.309, 4.787, 31.82], ["N", 4.59, 0.341, 17.043], ["Ta", 3.442, 5.847, 25.749], ["N", 2.105, 1.455, 26.691], ["Ta", 4.155, 1.724, 22.067], ["N", 6.238, 3.58, 25.252], ["N", 3.762, 6.472, 17.507], ["Ta", 6.582, 5.519, 29.875], ["N", 2.326, 4.964, 19.43], ["Ta", 5.306, 4.962, 35.134], ["Ta", 4.706, 7.993, 22.73], ["N", 2.663, 5.461, 27.775], ["N", 3.274, 1.801, 33.81], ["Ta", 7.964, 0.54, 20.379], ["N", 8.285, 4.976, 19.944], ["N", 4.092, 0.404, 29.319], ["N", 3.36, 8.304, 36.026], ["Ta", 5.672, 0.078, 27.805], ["Ta", 8.145, 3.995, 35.347], ["N", 1.125, 0.107, 29.506], ["N", 8.837, 7.851, 21.487], ["Ta", 5.566, 4.184, 17.08], ["N", 9.083, 4.752, 26.591], ["N", 9.145, 8.01, 17.915], ["Ta", 2.794, 6.375, 35.308], ["N", 7.126, 3.062, 17.59], ["N", 2.317, 0.698, 21.585], ["N", 3.423, 8.358, 32.016], ["Ta", 5.257, 3.49, 27.179], ["Ta", 0.452, 0.328, 25.954], ["N", 9.035, 2.127, 19.413], ["Ta", 4.234, 2.974, 24.58], ["N", 1.943, 3.365, 24.659], ["N", 9.233, 4.463, 16.841], ["Ta", 3.93, 6.348, 19.763], ["N", 6.162, 8.346, 32.003], ["Ta", 3.456, 3.461, 32.294], ["Ta", 5.067, 8.832, 35.016], ["N", 2.704, 2.088, 30.871], ["Ta", 3.202, 6.438, 32.529], ["N", 9.773, 5.259, 35.129], ["N", 9.505, 8.595, 24.67], ["Ta", 8.114, 5.72, 22.043], ["N", 7.125, 5.703, 34.623], ["N", 5.532, 7.874, 19.45], ["Ta", 8.581, 6.345, 16.815], ["N", 6.616, 4.771, 27.847], ["Ta", 1.054, 3.643, 20.49], ["Ta", 7.713, 8.11, 30.54], ["N", 7.115, 8.602, 34.797], ["N", 6.297, 1.238, 19.427], ["Ta", 3.701, 5.0, 29.638], ["Ta", 0.956, 3.129, 30.494], ["N", 6.638, 6.134, 17.25], ["Ta", 7.136, 2.695, 22.516], ["Ta", 6.142, 5.507, 24.554], ["N", 9.033, 3.78, 22.552], ["N", 3.655, 3.178, 28.476], ["N", 3.424, 4.715, 33.995], ["Ta", 3.443, 2.057, 17.044], ["N", 2.303, 4.844, 31.22], ["Ta", 10.054, 8.622, 32.232], ["N", 6.201, 3.249, 34.551], ["Ta", 7.925, 0.86, 29.457], ["Ta", 2.076, 4.864, 23.138], ["Ta", 2.183, 3.348, 35.018], ["Ta", 7.352, 8.675, 20.255], ["Ta", 2.392, 4.863, 17.32]]}, "run_times": ["r²SCAN relaxation of a bulk crystal, in our DFT code (1 atoms): 4 s on 8 vCPUs (AMD EPYC).", "r²SCAN relaxation of the bulk crystals on their common plane lattice, in our DFT code (1 atoms): 8 s on 8 vCPUs (AMD EPYC).", "melting and quenching of the film with the learned potentials PET-MAD-XS and PET-MAD (270 atoms): 2,656 s on 16 vCPUs (AMD EPYC).", "r²SCAN relaxation of the stack, in our DFT code, 3 runs (270 atoms): 132 to 243 s each on one H200.", "r²SCAN single point, in our DFT code, 29 runs (56 to 270 atoms): 40 to 769 s each on one H200.", "search for the weakest rigid cut with the learned potentials PET-MAD-XS and PET-MAD, 3 runs (270 atoms): 228 to 416 s each on 16 vCPUs (AMD EPYC, Intel Xeon).", "r²SCAN relaxation of one of the parted halves, in our DFT code, 6 runs (70 to 200 atoms): 17 to 82 s each on one H200.", "PBEsol relaxation of a bulk crystal, in our DFT code (1 atoms): 6 s on 8 vCPUs (AMD EPYC).", "PBEsol single point, in our DFT code, 7 runs (70 to 270 atoms): 23 to 146 s each on one H200.", "RPBE relaxation of a bulk crystal, in our DFT code (1 atoms): 6 s on 8 vCPUs (AMD EPYC).", "RPBE single point, in our DFT code, 7 runs (70 to 270 atoms): 27 to 162 s each on one H200.", "r²SCAN transmission in our DFT code, 3 runs (410 atoms): 217 to 239 s each on one H200.", "PBEsol transmission in our DFT code (410 atoms): 217 s on one H200.", "LAK transmission in our DFT code (410 atoms): 512 s on one H200."]}